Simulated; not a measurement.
{"formula": "PrScO3", "space_group": "Pnma", "property": "Bader charges", "method": {"name": "r²SCAN, with Bader's analysis of the density", "program": "our DFT code", "known_error": "In our tests on ten compounds of lanthanides with 4f in the core, our DFT code's charge on the lanthanide was 0.03 to 0.08 e higher than VASP's, and no other element's differed by more."}, "notes": ["A Bader charge is not an oxidation state: in a salt it's usually smaller, and in an alloy it also counts how the atoms share the space.", "Our own script averages the atoms' charges, and gives any maximum of the density on a bond between two like atoms of a non-metal or metalloid to those atoms.", "The remaining notes are on the crystal's structure and ground state.", "Pr is calculated as trivalent, with its 4f electrons held in the core, so their moment and levels are left out. Its PAW file is pslibrary's, regenerated with an added f projector that was set by agreement with VASP.", "Pr's filled 4f level can really lie above the anions' bands, and narrow the gap greatly.", "The gap in r²SCAN is usually too narrow, unless a real 4f level lies inside it."], "values": {"mean_charges_e": {"Pr": 2.19, "Sc": 2.07, "O": -1.42}, "mean_basin_volumes_Å3": {"Pr": 17.0, "Sc": 8.1, "O": 13.6}}, "structure": {"cell": {"a": 5.812, "b": 8.054, "c": 5.618}, "sites": [["Pr", "4c", 0.0536, 0.25, 0.4855], ["Sc", "4a", 0, 0, 0], ["O", "4c", 0.4638, 0.25, 0.603], ["O", "8d", 0.2023, 0.5548, 0.7017]], "relaxed_in": "r²SCAN", "starting_structure": "a measured one from the Crystallography Open Database"}, "ground_state": {"method": "r²SCAN", "program": "our DFT code", "energy_above_hull_meV_per_atom": 0, "magnetic_order_without_4f_moments": "none"}, "run_times": {"this_property": ["Our DFT code, r²SCAN single point with Bader charges (20 atoms, 150 k-points): 24 s on 4 vCPUs (AMD EPYC)."]}}